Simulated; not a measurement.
{"series": "H beside N on the C site of 4H-SiC in a stack of SiO₂ on the polar faces of 4H-SiC, by its depth at interface 1, the Si face, (0001), of 4H-SiC under SiO₂", "what_changes": "its depth, and with it the local bonds and strain, which differ from site to site", "about": "These values are gathered from the members' own records, and the series may have further members that aren't given here. A pair of members is compared in the methods that have both. The methods disagree on it if two put it in opposite orders, each by more than any stated margin, and it's otherwise too close to tell if one is within that margin. Signs are counted likewise. A percentage is null where the mean size is within the margin. Agreement between methods doesn't show that they're right.", "quantities": [{"quantity": "the binding energy against the free atoms or radicals, in eV, with the Fermi level at mid-gap in 4H-SiC", "methods_and_checks": ["Plane-wave PAW DFT, with waves that fade out about a cutoff of 510 eV and end at 561, the one k-point (¼, ¼, ¼) and 0.01 eV of Gaussian smearing. The meta-GGA r²SCAN and the screened hybrid HSE06 each relaxed all the atoms, at a fixed lattice. The learned potential PET-MAD proposed the forms. Each defect is in its lowest held charge, and a group such as OH is whole unless a note says otherwise. A layer's band edges are calculated apart, in the same functional on a k-mesh, and lined up by the potential at its inner atoms. They are the bulk material's, and lack a thin layer's confinement, though a monolayer's are those of the lone sheet. A crystal's have r²SCAN's shift from spin–orbit coupling, which nothing else has, and a glass's lie in the tails of its bands. Against 10 measured activation energies of H₂'s reaction with dangling bonds and of the H's loss, with zero-point terms, HSE06 was 0.35 eV off on average (16% of their size). That missed our marks, but beat predicting no change between like cases. The others' mean misses were: HISS 0.36 eV (17%), r²SCAN 0.39 eV (18%). At the Si and Ge of a channel, its barriers counted from H₂ in the gas were on average 0.33 eV too low (21%), and its energies to free an H atom 0.48 eV too high (18%). Some of the measured barriers count from H₂ dissolved in the oxide, which could move that first error by 0.1 eV (6%) either way. Those are all in Si, SiGe, SiC or SiO₂, and no other material's, passivant's or step's energy was checked. r²SCAN's anharmonic X–H stretches were on average 2.6% from 12 measured ones, some of them on free surfaces. That failed our check, as it did no better between like cases than predicting no change. Against 10 measured levels of dangling bonds at Si and SiC under SiO₂, HSE06 was 0.58 eV off on average (28% of the gap). That failed our check, as it did no better between like cases than predicting no change. On Si its +1/0 levels were on average 0.31 eV too low (28%), and its 0/−1 levels 0.13 eV too high (12%). On SiC those of a C adatom over a second-layer C, which may not be the measured centre, were 2.01 eV too high (62%). On the hollow site, which was tried afterwards, its +1/0 level was 0.43 eV too low (13%), and its 0/−1 level 0.92 eV too high (28%). Against 46 measured levels of main-group defects in bulk crystals, placed in the middle of such stacks' channels, HSE06 gave a value for 43, and was 0.13 eV off on average (7% of the gap). That missed our marks, but beat predicting no change between like cases. Against 24 measured levels of transition metals placed likewise, HSE06 was 0.18 eV off on average (13% of the gap). That passed our check. Against 9 measured levels in insulators, which are less surely assigned, HSE06 gave a value for 7, and was 0.54 eV off on average (8% of the insulator's calculated gap), mostly too low. That missed our marks, but beat predicting no change between like cases. Against 36 measured valence offsets at insulators, HSE06 was 0.73 eV off on average (36% of their size), mostly too low. That missed our marks, but beat predicting no change between like cases. HSE06's isotropic hyperfine couplings were a median of 22% from 9 measured ones. That missed our marks, but beat predicting no change between like cases. For SiO₂ on the polar faces of 4H-SiC, the HSE06 barrier for holes from 4H-SiC into amorphous SiO₂, at its (0001) face, is 0.64 eV (23%) under the median of 4 laboratories' measurements, which span 1.1 eV. For SiO₂ on the polar faces of 4H-SiC, the HSE06 barrier for electrons from the valence edge of 4H-SiC into amorphous SiO₂, at its (0001) face, is 0.72 eV (12%) under one laboratory's measurement."], "members": [{"member": "at a depth of 1.5 Å (C162, which was bonded to four Si)", "note": "At mid-gap HSE06 has the charge +1 when bare, and 0 with the passivant. In HSE06's charge +2 and 0 the passivant isn't bonded to N283, as it is in the rest. A level between the two sorts moves the passivant, which may have a barrier. ", "HSE06": 1.72, "HISS": 1.77, "r²SCAN": 1.95}, {"member": "at a depth of 3.9 Å (C125, which was bonded to four Si)", "note": "At mid-gap HSE06 has the charge +1 when bare, and 0 with the passivant. In HSE06's charge +2 and 0 the passivant isn't bonded to N283, as it is in the rest. A level between the two sorts moves the passivant, which may have a barrier.", "HSE06": 0.61, "HISS": 0.48, "r²SCAN": 0.8}, {"member": "at a depth of 6.4 Å (C102, which was bonded to four Si)", "note": "At mid-gap HSE06 has the charge +1 when bare, and 0 with the passivant. In HSE06's charge +1 the passivant is beyond a covalent bond's length from every atom of the stack. In HSE06's charge +1 and 0 the passivant isn't bonded to N283, as it is in the rest. A level between the two sorts moves the passivant, which may have a barrier. With the passivant: In charge +2 the atoms ended in different forms in HSE06 and r²SCAN, so part of their difference is one of structure.", "HSE06": 0.45, "HISS": 0.3, "r²SCAN": 0.65}], "agreement": {"margin": 0.05, "all methods": {"on_each_member's_sign": {"agree": 3, "disagree": 0}, "on_each_pair's_order": {"agree": 3, "disagree": 0}}, "HISS against HSE06": {"on_each_member's_sign": {"agree": 3, "disagree": 0}, "on_each_pair's_order": {"agree": 3, "disagree": 0}, "mean_difference": -0.0767, "mean_absolute_difference_as_percent_of_the_mean_size": 11.9, "mean_absolute_difference_in_changes_between_members_as_percent_of_their_mean_size": 15.7}, "r²SCAN against HSE06": {"on_each_member's_sign": {"agree": 3, "disagree": 0}, "on_each_pair's_order": {"agree": 3, "disagree": 0}, "mean_difference": 0.207, "mean_absolute_difference_as_percent_of_the_mean_size": 22.3, "mean_absolute_difference_in_changes_between_members_as_percent_of_their_mean_size": 3.1}}}, {"quantity": "the energy that passivation takes up, in eV, with atoms exchanged with their elements and the Fermi level at mid-gap in 4H-SiC", "methods_and_checks": ["Plane-wave PAW DFT, with waves that fade out about a cutoff of 510 eV and end at 561, the one k-point (¼, ¼, ¼) and 0.01 eV of Gaussian smearing. The meta-GGA r²SCAN and the screened hybrid HSE06 each relaxed all the atoms, at a fixed lattice. The learned potential PET-MAD proposed the forms. Each defect is in its lowest held charge, and a group such as OH is whole unless a note says otherwise. A layer's band edges are calculated apart, in the same functional on a k-mesh, and lined up by the potential at its inner atoms. They are the bulk material's, and lack a thin layer's confinement, though a monolayer's are those of the lone sheet. A crystal's have r²SCAN's shift from spin–orbit coupling, which nothing else has, and a glass's lie in the tails of its bands. Against 10 measured activation energies of H₂'s reaction with dangling bonds and of the H's loss, with zero-point terms, HSE06 was 0.35 eV off on average (16% of their size). That missed our marks, but beat predicting no change between like cases. The others' mean misses were: HISS 0.36 eV (17%), r²SCAN 0.39 eV (18%). At the Si and Ge of a channel, its barriers counted from H₂ in the gas were on average 0.33 eV too low (21%), and its energies to free an H atom 0.48 eV too high (18%). Some of the measured barriers count from H₂ dissolved in the oxide, which could move that first error by 0.1 eV (6%) either way. Those are all in Si, SiGe, SiC or SiO₂, and no other material's, passivant's or step's energy was checked. r²SCAN's anharmonic X–H stretches were on average 2.6% from 12 measured ones, some of them on free surfaces. That failed our check, as it did no better between like cases than predicting no change. Against 10 measured levels of dangling bonds at Si and SiC under SiO₂, HSE06 was 0.58 eV off on average (28% of the gap). That failed our check, as it did no better between like cases than predicting no change. On Si its +1/0 levels were on average 0.31 eV too low (28%), and its 0/−1 levels 0.13 eV too high (12%). On SiC those of a C adatom over a second-layer C, which may not be the measured centre, were 2.01 eV too high (62%). On the hollow site, which was tried afterwards, its +1/0 level was 0.43 eV too low (13%), and its 0/−1 level 0.92 eV too high (28%). Against 46 measured levels of main-group defects in bulk crystals, placed in the middle of such stacks' channels, HSE06 gave a value for 43, and was 0.13 eV off on average (7% of the gap). That missed our marks, but beat predicting no change between like cases. Against 24 measured levels of transition metals placed likewise, HSE06 was 0.18 eV off on average (13% of the gap). That passed our check. Against 9 measured levels in insulators, which are less surely assigned, HSE06 gave a value for 7, and was 0.54 eV off on average (8% of the insulator's calculated gap), mostly too low. That missed our marks, but beat predicting no change between like cases. Against 36 measured valence offsets at insulators, HSE06 was 0.73 eV off on average (36% of their size), mostly too low. That missed our marks, but beat predicting no change between like cases. HSE06's isotropic hyperfine couplings were a median of 22% from 9 measured ones. That missed our marks, but beat predicting no change between like cases. For SiO₂ on the polar faces of 4H-SiC, the HSE06 barrier for holes from 4H-SiC into amorphous SiO₂, at its (0001) face, is 0.64 eV (23%) under the median of 4 laboratories' measurements, which span 1.1 eV. For SiO₂ on the polar faces of 4H-SiC, the HSE06 barrier for electrons from the valence edge of 4H-SiC into amorphous SiO₂, at its (0001) face, is 0.72 eV (12%) under one laboratory's measurement."], "members": [{"member": "at a depth of 1.5 Å (C162, which was bonded to four Si)", "note": "At mid-gap HSE06 has the charge +1 when bare, and 0 with the passivant. In HSE06's charge +2 and 0 the passivant isn't bonded to N283, as it is in the rest. A level between the two sorts moves the passivant, which may have a barrier. ", "HSE06": 0.54, "HISS": 0.49, "r²SCAN": 0.39}, {"member": "at a depth of 3.9 Å (C125, which was bonded to four Si)", "note": "At mid-gap HSE06 has the charge +1 when bare, and 0 with the passivant. In HSE06's charge +2 and 0 the passivant isn't bonded to N283, as it is in the rest. A level between the two sorts moves the passivant, which may have a barrier.", "HSE06": 1.65, "HISS": 1.78, "r²SCAN": 1.53}, {"member": "at a depth of 6.4 Å (C102, which was bonded to four Si)", "note": "At mid-gap HSE06 has the charge +1 when bare, and 0 with the passivant. In HSE06's charge +1 the passivant is beyond a covalent bond's length from every atom of the stack. In HSE06's charge +1 and 0 the passivant isn't bonded to N283, as it is in the rest. A level between the two sorts moves the passivant, which may have a barrier. With the passivant: In charge +2 the atoms ended in different forms in HSE06 and r²SCAN, so part of their difference is one of structure.", "HSE06": 1.82, "HISS": 1.96, "r²SCAN": 1.69}], "agreement": {"margin": 0.05, "all methods": {"on_each_member's_sign": {"agree": 3, "disagree": 0}, "on_each_pair's_order": {"agree": 3, "disagree": 0}}, "HISS against HSE06": {"on_each_member's_sign": {"agree": 3, "disagree": 0}, "on_each_pair's_order": {"agree": 3, "disagree": 0}, "mean_difference": 0.0733, "mean_absolute_difference_as_percent_of_the_mean_size": 8.0, "mean_absolute_difference_in_changes_between_members_as_percent_of_their_mean_size": 14.8}, "r²SCAN against HSE06": {"on_each_member's_sign": {"agree": 3, "disagree": 0}, "on_each_pair's_order": {"agree": 3, "disagree": 0}, "mean_difference": -0.133, "mean_absolute_difference_as_percent_of_the_mean_size": 10.0, "mean_absolute_difference_in_changes_between_members_as_percent_of_their_mean_size": 2.3}}}, {"quantity": "the level +2/+1 with the passivant, in eV over the valence edge of 4H-SiC", "methods_and_checks": ["Plane-wave PAW DFT, with waves that fade out about a cutoff of 510 eV and end at 561, the one k-point (¼, ¼, ¼) and 0.01 eV of Gaussian smearing. The meta-GGA r²SCAN and the screened hybrid HSE06 each relaxed all the atoms, at a fixed lattice. The learned potential PET-MAD proposed the forms. Each defect is in its lowest held charge, and a group such as OH is whole unless a note says otherwise. A layer's band edges are calculated apart, in the same functional on a k-mesh, and lined up by the potential at its inner atoms. They are the bulk material's, and lack a thin layer's confinement, though a monolayer's are those of the lone sheet. A crystal's have r²SCAN's shift from spin–orbit coupling, which nothing else has, and a glass's lie in the tails of its bands. Against 10 measured activation energies of H₂'s reaction with dangling bonds and of the H's loss, with zero-point terms, HSE06 was 0.35 eV off on average (16% of their size). That missed our marks, but beat predicting no change between like cases. The others' mean misses were: HISS 0.36 eV (17%), r²SCAN 0.39 eV (18%). At the Si and Ge of a channel, its barriers counted from H₂ in the gas were on average 0.33 eV too low (21%), and its energies to free an H atom 0.48 eV too high (18%). Some of the measured barriers count from H₂ dissolved in the oxide, which could move that first error by 0.1 eV (6%) either way. Those are all in Si, SiGe, SiC or SiO₂, and no other material's, passivant's or step's energy was checked. r²SCAN's anharmonic X–H stretches were on average 2.6% from 12 measured ones, some of them on free surfaces. That failed our check, as it did no better between like cases than predicting no change. Against 10 measured levels of dangling bonds at Si and SiC under SiO₂, HSE06 was 0.58 eV off on average (28% of the gap). That failed our check, as it did no better between like cases than predicting no change. On Si its +1/0 levels were on average 0.31 eV too low (28%), and its 0/−1 levels 0.13 eV too high (12%). On SiC those of a C adatom over a second-layer C, which may not be the measured centre, were 2.01 eV too high (62%). On the hollow site, which was tried afterwards, its +1/0 level was 0.43 eV too low (13%), and its 0/−1 level 0.92 eV too high (28%). Against 46 measured levels of main-group defects in bulk crystals, placed in the middle of such stacks' channels, HSE06 gave a value for 43, and was 0.13 eV off on average (7% of the gap). That missed our marks, but beat predicting no change between like cases. Against 24 measured levels of transition metals placed likewise, HSE06 was 0.18 eV off on average (13% of the gap). That passed our check. Against 9 measured levels in insulators, which are less surely assigned, HSE06 gave a value for 7, and was 0.54 eV off on average (8% of the insulator's calculated gap), mostly too low. That missed our marks, but beat predicting no change between like cases. Against 36 measured valence offsets at insulators, HSE06 was 0.73 eV off on average (36% of their size), mostly too low. That missed our marks, but beat predicting no change between like cases. HSE06's isotropic hyperfine couplings were a median of 22% from 9 measured ones. That missed our marks, but beat predicting no change between like cases. For SiO₂ on the polar faces of 4H-SiC, the HSE06 barrier for holes from 4H-SiC into amorphous SiO₂, at its (0001) face, is 0.64 eV (23%) under the median of 4 laboratories' measurements, which span 1.1 eV. For SiO₂ on the polar faces of 4H-SiC, the HSE06 barrier for electrons from the valence edge of 4H-SiC into amorphous SiO₂, at its (0001) face, is 0.72 eV (12%) under one laboratory's measurement."], "members": [{"member": "at a depth of 1.5 Å (C162, which was bonded to four Si)", "note": "In HSE06 these two charges are never the lowest together. In HSE06's charge +2 and 0 the passivant isn't bonded to N283, as it is in the rest. A level between the two sorts moves the passivant, which may have a barrier. ", "HSE06": 2.57, "HISS": 2.83, "TASK": 2.05, "r²SCAN": 2.07}, {"member": "at a depth of 3.9 Å (C125, which was bonded to four Si)", "note": "In HSE06 these two charges are never the lowest together. In HSE06's charge +2 and 0 the passivant isn't bonded to N283, as it is in the rest. A level between the two sorts moves the passivant, which may have a barrier.", "HSE06": 1.69, "HISS": 2.02, "TASK": 1.4, "r²SCAN": 1.26}, {"member": "at a depth of 6.4 Å (C102, which was bonded to four Si)", "note": "In HSE06 these two charges are never the lowest together. In HSE06's charge +1 the passivant is beyond a covalent bond's length from every atom of the stack. In HSE06's charge +1 and 0 the passivant isn't bonded to N283, as it is in the rest. A level between the two sorts moves the passivant, which may have a barrier. With the passivant: In charge +2 the atoms ended in different forms in HSE06 and r²SCAN, so part of their difference is one of structure.", "HSE06": 1.94, "HISS": 2.36, "TASK": 1.85, "r²SCAN": 1.51}], "agreement": {"margin": 0.05, "HISS against HSE06": {"on_each_member's_sign": {"agree": 3, "disagree": 0}, "on_each_pair's_order": {"agree": 3, "disagree": 0}, "mean_difference": 0.337, "mean_absolute_difference_as_percent_of_the_mean_size": 16.3, "mean_absolute_difference_in_changes_between_members_as_percent_of_their_mean_size": 18.2}, "TASK against HSE06": {"on_each_member's_sign": {"agree": 3, "disagree": 0}, "on_each_pair's_order": {"agree": 3, "disagree": 0}, "mean_difference": -0.3, "mean_absolute_difference_as_percent_of_the_mean_size": 14.5, "mean_absolute_difference_in_changes_between_members_as_percent_of_their_mean_size": 48.9}, "r²SCAN against HSE06": {"on_each_member's_sign": {"agree": 3, "disagree": 0}, "on_each_pair's_order": {"agree": 3, "disagree": 0}, "mean_difference": -0.453, "mean_absolute_difference_as_percent_of_the_mean_size": 21.9, "mean_absolute_difference_in_changes_between_members_as_percent_of_their_mean_size": 8.0}}}, {"quantity": "the level +2/0 with the passivant, in eV over the valence edge of 4H-SiC", "methods_and_checks": ["Plane-wave PAW DFT, with waves that fade out about a cutoff of 510 eV and end at 561, the one k-point (¼, ¼, ¼) and 0.01 eV of Gaussian smearing. The meta-GGA r²SCAN and the screened hybrid HSE06 each relaxed all the atoms, at a fixed lattice. The learned potential PET-MAD proposed the forms. Each defect is in its lowest held charge, and a group such as OH is whole unless a note says otherwise. A layer's band edges are calculated apart, in the same functional on a k-mesh, and lined up by the potential at its inner atoms. They are the bulk material's, and lack a thin layer's confinement, though a monolayer's are those of the lone sheet. A crystal's have r²SCAN's shift from spin–orbit coupling, which nothing else has, and a glass's lie in the tails of its bands. Against 10 measured activation energies of H₂'s reaction with dangling bonds and of the H's loss, with zero-point terms, HSE06 was 0.35 eV off on average (16% of their size). That missed our marks, but beat predicting no change between like cases. The others' mean misses were: HISS 0.36 eV (17%), r²SCAN 0.39 eV (18%). At the Si and Ge of a channel, its barriers counted from H₂ in the gas were on average 0.33 eV too low (21%), and its energies to free an H atom 0.48 eV too high (18%). Some of the measured barriers count from H₂ dissolved in the oxide, which could move that first error by 0.1 eV (6%) either way. Those are all in Si, SiGe, SiC or SiO₂, and no other material's, passivant's or step's energy was checked. r²SCAN's anharmonic X–H stretches were on average 2.6% from 12 measured ones, some of them on free surfaces. That failed our check, as it did no better between like cases than predicting no change. Against 10 measured levels of dangling bonds at Si and SiC under SiO₂, HSE06 was 0.58 eV off on average (28% of the gap). That failed our check, as it did no better between like cases than predicting no change. On Si its +1/0 levels were on average 0.31 eV too low (28%), and its 0/−1 levels 0.13 eV too high (12%). On SiC those of a C adatom over a second-layer C, which may not be the measured centre, were 2.01 eV too high (62%). On the hollow site, which was tried afterwards, its +1/0 level was 0.43 eV too low (13%), and its 0/−1 level 0.92 eV too high (28%). Against 46 measured levels of main-group defects in bulk crystals, placed in the middle of such stacks' channels, HSE06 gave a value for 43, and was 0.13 eV off on average (7% of the gap). That missed our marks, but beat predicting no change between like cases. Against 24 measured levels of transition metals placed likewise, HSE06 was 0.18 eV off on average (13% of the gap). That passed our check. Against 9 measured levels in insulators, which are less surely assigned, HSE06 gave a value for 7, and was 0.54 eV off on average (8% of the insulator's calculated gap), mostly too low. That missed our marks, but beat predicting no change between like cases. Against 36 measured valence offsets at insulators, HSE06 was 0.73 eV off on average (36% of their size), mostly too low. That missed our marks, but beat predicting no change between like cases. HSE06's isotropic hyperfine couplings were a median of 22% from 9 measured ones. That missed our marks, but beat predicting no change between like cases. For SiO₂ on the polar faces of 4H-SiC, the HSE06 barrier for holes from 4H-SiC into amorphous SiO₂, at its (0001) face, is 0.64 eV (23%) under the median of 4 laboratories' measurements, which span 1.1 eV. For SiO₂ on the polar faces of 4H-SiC, the HSE06 barrier for electrons from the valence edge of 4H-SiC into amorphous SiO₂, at its (0001) face, is 0.72 eV (12%) under one laboratory's measurement."], "members": [{"member": "at a depth of 1.5 Å (C162, which was bonded to four Si)", "note": "In HSE06's charge +2 and 0 the passivant isn't bonded to N283, as it is in the rest. A level between the two sorts moves the passivant, which may have a barrier. ", "HSE06": 1.32, "HISS": 1.58, "TASK": 0.79, "r²SCAN": 0.87}, {"member": "at a depth of 3.9 Å (C125, which was bonded to four Si)", "note": "In HSE06's charge +2 and 0 the passivant isn't bonded to N283, as it is in the rest. A level between the two sorts moves the passivant, which may have a barrier.", "HSE06": 1.14, "HISS": 1.45, "TASK": 0.82, "r²SCAN": 0.77}, {"member": "at a depth of 6.4 Å (C102, which was bonded to four Si)", "note": "In HSE06's charge +1 the passivant is beyond a covalent bond's length from every atom of the stack. In HSE06's charge +1 and 0 the passivant isn't bonded to N283, as it is in the rest. A level between the two sorts moves the passivant, which may have a barrier. With the passivant: In charge +2 the atoms ended in different forms in HSE06 and r²SCAN, so part of their difference is one of structure.", "HSE06": 1.21, "HISS": 1.54, "TASK": 0.93, "r²SCAN": 0.81}], "agreement": {"margin": 0.05, "HISS against HSE06": {"on_each_member's_sign": {"agree": 3, "disagree": 0}, "on_each_pair's_order": {"agree": 2, "disagree": 0, "too_close_to_tell": 1}, "mean_difference": 0.3, "mean_absolute_difference_as_percent_of_the_mean_size": 24.5, "mean_absolute_difference_in_changes_between_members_as_percent_of_their_mean_size": 38.9}, "TASK against HSE06": {"on_each_member's_sign": {"agree": 3, "disagree": 0}, "on_each_pair's_order": {"agree": 1, "disagree": 1, "too_close_to_tell": 1}, "mean_difference": -0.377, "mean_absolute_difference_as_percent_of_the_mean_size": 30.8, "mean_absolute_difference_in_changes_between_members_as_percent_of_their_mean_size": 138.9}, "r²SCAN against HSE06": {"on_each_member's_sign": {"agree": 3, "disagree": 0}, "on_each_pair's_order": {"agree": 2, "disagree": 0, "too_close_to_tell": 1}, "mean_difference": -0.407, "mean_absolute_difference_as_percent_of_the_mean_size": 33.2, "mean_absolute_difference_in_changes_between_members_as_percent_of_their_mean_size": 44.4}}}, {"quantity": "the level +1/0 with the passivant, in eV over the valence edge of 4H-SiC", "methods_and_checks": ["Plane-wave PAW DFT, with waves that fade out about a cutoff of 510 eV and end at 561, the one k-point (¼, ¼, ¼) and 0.01 eV of Gaussian smearing. The meta-GGA r²SCAN and the screened hybrid HSE06 each relaxed all the atoms, at a fixed lattice. The learned potential PET-MAD proposed the forms. Each defect is in its lowest held charge, and a group such as OH is whole unless a note says otherwise. A layer's band edges are calculated apart, in the same functional on a k-mesh, and lined up by the potential at its inner atoms. They are the bulk material's, and lack a thin layer's confinement, though a monolayer's are those of the lone sheet. A crystal's have r²SCAN's shift from spin–orbit coupling, which nothing else has, and a glass's lie in the tails of its bands. Against 10 measured activation energies of H₂'s reaction with dangling bonds and of the H's loss, with zero-point terms, HSE06 was 0.35 eV off on average (16% of their size). That missed our marks, but beat predicting no change between like cases. The others' mean misses were: HISS 0.36 eV (17%), r²SCAN 0.39 eV (18%). At the Si and Ge of a channel, its barriers counted from H₂ in the gas were on average 0.33 eV too low (21%), and its energies to free an H atom 0.48 eV too high (18%). Some of the measured barriers count from H₂ dissolved in the oxide, which could move that first error by 0.1 eV (6%) either way. Those are all in Si, SiGe, SiC or SiO₂, and no other material's, passivant's or step's energy was checked. r²SCAN's anharmonic X–H stretches were on average 2.6% from 12 measured ones, some of them on free surfaces. That failed our check, as it did no better between like cases than predicting no change. Against 10 measured levels of dangling bonds at Si and SiC under SiO₂, HSE06 was 0.58 eV off on average (28% of the gap). That failed our check, as it did no better between like cases than predicting no change. On Si its +1/0 levels were on average 0.31 eV too low (28%), and its 0/−1 levels 0.13 eV too high (12%). On SiC those of a C adatom over a second-layer C, which may not be the measured centre, were 2.01 eV too high (62%). On the hollow site, which was tried afterwards, its +1/0 level was 0.43 eV too low (13%), and its 0/−1 level 0.92 eV too high (28%). Against 46 measured levels of main-group defects in bulk crystals, placed in the middle of such stacks' channels, HSE06 gave a value for 43, and was 0.13 eV off on average (7% of the gap). That missed our marks, but beat predicting no change between like cases. Against 24 measured levels of transition metals placed likewise, HSE06 was 0.18 eV off on average (13% of the gap). That passed our check. Against 9 measured levels in insulators, which are less surely assigned, HSE06 gave a value for 7, and was 0.54 eV off on average (8% of the insulator's calculated gap), mostly too low. That missed our marks, but beat predicting no change between like cases. Against 36 measured valence offsets at insulators, HSE06 was 0.73 eV off on average (36% of their size), mostly too low. That missed our marks, but beat predicting no change between like cases. HSE06's isotropic hyperfine couplings were a median of 22% from 9 measured ones. That missed our marks, but beat predicting no change between like cases. For SiO₂ on the polar faces of 4H-SiC, the HSE06 barrier for holes from 4H-SiC into amorphous SiO₂, at its (0001) face, is 0.64 eV (23%) under the median of 4 laboratories' measurements, which span 1.1 eV. For SiO₂ on the polar faces of 4H-SiC, the HSE06 barrier for electrons from the valence edge of 4H-SiC into amorphous SiO₂, at its (0001) face, is 0.72 eV (12%) under one laboratory's measurement."], "members": [{"member": "at a depth of 1.5 Å (C162, which was bonded to four Si)", "note": "In HSE06 these two charges are never the lowest together. In HSE06's charge +2 and 0 the passivant isn't bonded to N283, as it is in the rest. A level between the two sorts moves the passivant, which may have a barrier. ", "HSE06": 0.07, "HISS": 0.33, "TASK": -0.47, "r²SCAN": -0.33}, {"member": "at a depth of 3.9 Å (C125, which was bonded to four Si)", "note": "In HSE06 these two charges are never the lowest together. In HSE06's charge +2 and 0 the passivant isn't bonded to N283, as it is in the rest. A level between the two sorts moves the passivant, which may have a barrier.", "HSE06": 0.59, "HISS": 0.88, "TASK": 0.25, "r²SCAN": 0.28}, {"member": "at a depth of 6.4 Å (C102, which was bonded to four Si)", "note": "In HSE06 these two charges are never the lowest together. In HSE06's charge +1 the passivant is beyond a covalent bond's length from every atom of the stack. In HSE06's charge +1 and 0 the passivant isn't bonded to N283, as it is in the rest. A level between the two sorts moves the passivant, which may have a barrier. With the passivant: In charge +2 the atoms ended in different forms in HSE06 and r²SCAN, so part of their difference is one of structure.", "HSE06": 0.48, "HISS": 0.71, "TASK": 0.01, "r²SCAN": 0.11}], "agreement": {"margin": 0.05, "HISS against HSE06": {"on_each_member's_sign": {"agree": 3, "disagree": 0}, "on_each_pair's_order": {"agree": 3, "disagree": 0}, "mean_difference": 0.26, "mean_absolute_difference_as_percent_of_the_mean_size": 68.4, "mean_absolute_difference_in_changes_between_members_as_percent_of_their_mean_size": 11.5}, "TASK against HSE06": {"on_each_member's_sign": {"agree": 1, "disagree": 1, "too_close_to_tell": 1}, "on_each_pair's_order": {"agree": 3, "disagree": 0}, "mean_difference": -0.45, "mean_absolute_difference_as_percent_of_the_mean_size": 118.4, "mean_absolute_difference_in_changes_between_members_as_percent_of_their_mean_size": 38.5}, "r²SCAN against HSE06": {"on_each_member's_sign": {"agree": 2, "disagree": 1}, "on_each_pair's_order": {"agree": 3, "disagree": 0}, "mean_difference": -0.36, "mean_absolute_difference_as_percent_of_the_mean_size": 94.7, "mean_absolute_difference_in_changes_between_members_as_percent_of_their_mean_size": 17.3}}}]}